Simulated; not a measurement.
{"material": "amorphous SiO₂/largely crystalline HfO₂ with an oxide layer of 50% Hg and 50% La", "family": "dipole layers between amorphous silica and largely crystalline hafnia", "design": {"dopant": "La", "codopant": "Hg", "share": 50}, "added_cations_1e14_per_cm2": {"Hg": 3.63, "La": 3.63}, "method": "Learned potentials made this structure. NEP89 quenched the two films, and PET-MAD relaxed them, and then, with every mass set to 25 u, melted the middle of the stack at 5000 K, held it at 3200 K for 4.5 ps, cooled it to 1400 K in 9 ps and then to 100 K, and relaxed it. r²SCAN at 500 eV (PAW, Γ point, dipole correction) then relaxed it for up to 12 steps, towards 0.12 eV/Å. Atoms tagged 0 stayed where the potentials put them, and those tagged 2 moved as one body. The undoped stacks' and crystalline oxides' values were calculated beforehand in the DFT code, with the same PAW files. A threshold shift is the vacuum step of a blank, which is the same stack with a layer of HfO₂, less this stack's.", "check_against_measurements": "This method missed its check: for six elements, differences between mean shifts were 0.32 V off, where 0.25 was allowed and predicting no change gives 0.44. That supports a large change's direction, and not its size. The other quantities are unchecked. No measured shift was compared for Hg.", "limits": "There is no silicon channel, gate metal or fixed charge, and the layer was put at the interface by hand. The potentials have no explicit long-range electrostatics. PET-MAD's energies favour large dipoles more than r²SCAN's do, so it probably exaggerates differences between layers. The slab's free faces can set its gap. The melt's height is fixed by an assumed volume for each oxide, which the added thickness mostly repeats.", "note": "This is one small glass. Its step scatters from glass to glass by 0.6 to 1.2 V, depending on the layer, so only the mean of many is a prediction. A state's shares are as the DFT code divides it among the atoms, and another division would give other shares.", "zero_of_the_shifts": "The blank only adds HfO₂ to HfO₂, which should shift nothing, yet its vacuum step lies 0.26 ± 0.05 V from that of the stack with no layer, for an unknown cause. So the zero of these shifts is unsure by about that much, and those from the blank were mostly more negative than the measured ones.", "r2SCAN": {"vacuum_step_hafnia_less_silica_eV": -1.574, "slab_gap_eV": 2.463, "highest_filled_state_shares": {"O": 0.93, "Si": 0.02, "Hf": 0.01, "La": 0.03, "Hg": 0.01}, "lowest_empty_state_shares": {"O": 0.5, "Si": 0.02, "Hf": 0.03, "La": 0.02, "Hg": 0.43}, "threshold_shift_V": 0.285, "largest_force_left_eV_per_angstrom": 2.604, "dopants": {"Hg": {"effective_coordination_number": 1.93, "oxygen_bond_angstrom": 1.984, "share_of_its_oxygens_on_Si": 0.5, "share_of_its_oxygens_on_Hf": 0.33}, "La": {"effective_coordination_number": 5.32, "oxygen_bond_angstrom": 2.388, "share_of_its_oxygens_on_Si": 0.35, "share_of_its_oxygens_on_Hf": 0.7}}, "Si_O_Si_bridges": 43, "oxygens_on_one_Si": 10, "O_O_bonds": 0}, "structure_from_the_learned_potentials": {"cell_angstrom": [10.5, 10.5, 29.0], "elements": "O O O Si O Si Si Si Si O O O Si O O Si O O Si O Si O O Si O Si O Si O Si O O O O O Si O O Si O Si O O O O O O Si O O O O O O O Si O Si Si Si Si O Si O O O O O Si O O O O Hf O Hf Hf O O O O O O O O O Hf Hf O O O Hf O Hf O O O O Hf O Hf O O O Hf O Hf Hf O O O O Hf Hf Hf O Hf Hf O Hf O O O Hf Hf Hf O O O Hf O Hf O O O O O O O O Hf O O O O La O La O O La Hg O O O Hg O Hg O Hg O La", "tags": "101001111001011111000011000010001111110101010010000100011110101101010100221221221222211121211122222122112111212212211112111122121221112121111222111111111111111111", "positions_angstrom": [[2.484, 5.19, 10.565], [8.64, 5.703, 7.512], [2.25, 9.811, 8.986], [5.654, 4.928, 6.702], [6.681, 10.021, 8.812], [6.082, 0.967, 9.123], [7.791, 4.915, 11.42], [2.94, 5.366, 12.155], [1.524, 4.773, 9.29], [6.353, 4.644, 8.149], [8.553, 8.902, 7.394], [1.502, 2.558, 12.109], [1.719, 0.686, 8.493], [7.997, 0.298, 12.321], [6.817, 6.226, 11.208], [2.501, 8.353, 12.12], [4.855, 0.542, 10.129], [9.592, 1.949, 11.146], [2.967, 1.622, 5.924], [2.766, 3.223, 5.613], [8.082, 9.222, 8.891], [2.188, 3.916, 7.982], [7.975, 7.92, 9.82], [0.573, 2.461, 10.814], [8.873, 7.211, 5.365], [7.969, 4.474, 8.359], [9.904, 9.843, 5.353], [2.728, 4.519, 6.567], [9.016, 5.244, 12.384], [0.227, 0.651, 5.894], [0.451, 7.987, 6.735], [4.494, 1.259, 5.431], [6.814, 3.839, 12.2], [8.984, 10.276, 9.788], [8.243, 4.445, 9.922], [2.802, 8.371, 9.303], [1.354, 1.519, 9.771], [4.332, 4.586, 12.321], [8.563, 2.838, 5.971], [1.495, 8.908, 13.207], [8.208, 5.837, 5.941], [7.2, 1.688, 10.054], [2.876, 1.287, 7.518], [3.645, 9.535, 11.926], [8.455, 3.114, 7.585], [5.592, 3.574, 5.837], [2.394, 4.812, 16.011], [9.53, 8.482, 6.181], [0.432, 0.506, 7.51], [6.58, 5.996, 5.894], [1.726, 0.815, 5.232], [3.206, 6.934, 12.539], [4.114, 5.325, 6.828], [0.811, 6.047, 8.521], [7.326, 1.817, 5.556], [7.287, 7.766, 11.309], [6.205, 5.898, 13.823], [4.798, 9.533, 10.784], [5.691, 4.481, 13.204], [1.43, 6.865, 7.269], [8.408, 0.886, 10.879], [1.761, 5.754, 6.118], [1.283, 5.046, 14.822], [0.416, 3.853, 9.988], [8.563, 4.352, 5.286], [1.934, 7.965, 10.615], [5.712, 1.647, 7.67], [4.369, 8.44, 9.659], [5.797, 2.002, 6.099], [8.16, 8.027, 12.645], [2.737, 7.598, 7.899], [9.898, 2.016, 5.59], [8.165, 3.065, 21.955], [9.638, 10.064, 23.339], [3.93, 6.277, 18.444], [9.64, 3.064, 23.339], [1.801, 8.314, 22.236], [9.518, 8.348, 19.92], [0.434, 4.812, 23.707], [2.914, 6.564, 21.952], [9.166, 2.981, 17.962], [5.635, 6.566, 21.758], [8.493, 1.315, 23.768], [3.242, 4.814, 23.766], [8.163, 6.567, 21.956], [1.438, 9.712, 17.978], [8.065, 1.247, 18.431], [2.862, 8.215, 18.416], [0.434, 8.315, 23.71], [6.857, 8.335, 20.136], [5.634, 10.064, 21.758], [5.356, 10.092, 19.612], [6.532, 4.881, 19.85], [2.424, 4.853, 18.048], [0.388, 3.063, 21.751], [5.682, 1.314, 23.715], [2.916, 3.064, 21.951], [8.494, 8.316, 23.768], [4.388, 3.063, 23.342], [6.839, 1.305, 20.123], [7.052, 1.315, 22.243], [3.241, 1.315, 23.765], [0.623, 6.518, 14.943], [7.537, 5.206, 16.315], [7.053, 4.815, 22.242], [6.765, 10.111, 18.154], [5.498, 6.744, 19.613], [0.227, 10.039, 19.59], [0.385, 10.063, 21.752], [9.003, 6.6, 18.16], [0.386, 6.565, 21.753], [8.495, 4.817, 23.767], [0.038, 6.548, 19.621], [7.05, 8.316, 22.245], [1.803, 4.813, 22.236], [1.482, 1.268, 20.022], [5.433, 2.948, 19.59], [7.876, 9.613, 14.04], [4.317, 1.304, 19.725], [4.385, 10.064, 23.342], [1.556, 8.305, 20.13], [6.426, 7.184, 17.915], [4.274, 8.332, 19.966], [8.008, 4.663, 18.124], [1.802, 1.315, 22.235], [9.639, 6.565, 23.339], [9.273, 10.06, 18.029], [5.683, 4.814, 23.712], [10.421, 4.112, 14.958], [4.386, 6.563, 23.342], [5.638, 3.063, 21.757], [8.072, 8.413, 18.458], [1.545, 4.836, 20.048], [4.056, 9.885, 18.062], [3.241, 8.314, 23.764], [1.34, 6.672, 18.072], [0.434, 1.315, 23.707], [9.465, 4.758, 19.776], [3.376, 8.023, 16.322], [8.012, 0.902, 15.228], [0.102, 3.039, 19.606], [2.913, 10.065, 21.952], [8.162, 10.065, 21.955], [5.682, 8.314, 23.717], [1.946, 4.858, 13.343], [5.374, 6.444, 15.849], [6.688, 2.863, 18.058], [2.73, 1.326, 17.803], [1.271, 3.173, 18.005], [3.958, 3.582, 18.421], [1.091, 8.796, 15.437], [1.762, 1.532, 13.782], [6.491, 8.516, 15.026], [9.482, 1.29, 19.867], [5.411, 3.663, 14.578], [9.278, 2.442, 15.016], [9.327, 8.717, 14.951], [5.45, 1.656, 15.058], [1.973, 0.659, 15.554], [4.666, 9.782, 15.727], [6.129, 8.913, 11.443], [8.779, 6.272, 14.37]]}, "structure_after_r2SCAN": {"cell_angstrom": [10.5, 10.5, 29.0], "elements": "O O O Si O Si Si Si Si O O O Si O O Si O O Si O Si O O Si O Si O Si O Si O O O O O Si O O Si O Si O O O O O O Si O O O O O O O Si O Si Si Si Si O Si O O O O O Si O O O O Hf O Hf Hf O O O O O O O O O Hf Hf O O O Hf O Hf O O O O Hf O Hf O O O Hf O Hf Hf O O O O Hf Hf Hf O Hf Hf O Hf O O O Hf Hf Hf O O O Hf O Hf O O O O O O O O Hf O O O O La O La O O La Hg O O O Hg O Hg O Hg O La", "tags": "101001111001011111000011000010001111110101010010000100011110101101010100221221221222211121211122222122112111212212211112111122121221112121111222111111111111111111", "positions_angstrom": [[2.641, 5.328, 10.313], [8.64, 5.703, 7.512], [2.303, 9.848, 9.04], [5.654, 4.928, 6.702], [6.681, 10.021, 8.812], [6.092, 0.98, 9.099], [7.841, 4.842, 11.329], [3.034, 5.48, 11.87], [1.558, 4.797, 9.22], [6.353, 4.644, 8.149], [8.553, 8.902, 7.394], [1.508, 2.697, 12.027], [1.719, 0.686, 8.493], [8.04, 0.347, 12.314], [6.904, 6.187, 11.152], [2.555, 8.375, 12.052], [4.896, 0.552, 10.151], [9.597, 1.994, 11.142], [2.967, 1.622, 5.924], [2.766, 3.223, 5.613], [8.082, 9.222, 8.891], [2.188, 3.916, 7.982], [8.047, 7.914, 9.813], [0.555, 2.522, 10.745], [8.873, 7.211, 5.365], [7.969, 4.474, 8.359], [9.904, 9.843, 5.353], [2.728, 4.519, 6.567], [9.051, 5.0, 12.341], [0.227, 0.651, 5.894], [0.451, 7.987, 6.735], [4.494, 1.259, 5.431], [6.784, 3.729, 11.947], [8.984, 10.285, 9.79], [8.332, 4.389, 9.884], [2.832, 8.383, 9.273], [1.316, 1.536, 9.757], [4.322, 4.536, 12.045], [8.563, 2.838, 5.971], [1.493, 8.97, 13.072], [8.208, 5.837, 5.941], [7.213, 1.692, 10.042], [2.876, 1.287, 7.518], [3.714, 9.561, 11.916], [8.455, 3.114, 7.585], [5.592, 3.574, 5.837], [2.671, 4.99, 15.436], [9.53, 8.482, 6.181], [0.432, 0.506, 7.51], [6.58, 5.996, 5.894], [1.726, 0.815, 5.232], [3.384, 6.996, 12.426], [4.114, 5.325, 6.828], [0.811, 6.047, 8.521], [7.326, 1.817, 5.556], [7.341, 7.726, 11.257], [6.134, 5.773, 13.576], [4.866, 9.528, 10.749], [5.661, 4.389, 12.904], [1.43, 6.865, 7.269], [8.431, 0.924, 10.833], [1.761, 5.754, 6.118], [1.437, 5.157, 14.407], [0.458, 3.941, 10.011], [8.563, 4.352, 5.286], [1.962, 7.976, 10.588], [5.712, 1.647, 7.67], [4.4, 8.438, 9.652], [5.797, 2.002, 6.099], [8.237, 7.984, 12.609], [2.737, 7.598, 7.899], [9.898, 2.016, 5.59], [8.344, 3.045, 21.22], [9.818, 10.044, 22.605], [4.083, 6.282, 17.8], [9.819, 3.044, 22.605], [1.98, 8.294, 21.502], [9.642, 8.31, 19.0], [0.613, 4.792, 22.972], [3.093, 6.544, 21.217], [9.298, 2.953, 17.275], [5.814, 6.546, 21.023], [8.672, 1.295, 23.033], [3.421, 4.794, 23.031], [8.342, 6.547, 21.221], [1.641, 9.764, 17.338], [8.251, 1.164, 17.682], [3.044, 8.24, 17.813], [0.613, 8.294, 22.976], [7.065, 8.298, 19.314], [5.813, 10.044, 21.024], [5.606, 10.027, 18.882], [6.684, 4.832, 19.116], [2.574, 4.85, 17.501], [0.567, 3.043, 21.017], [5.861, 1.293, 22.98], [3.095, 3.044, 21.217], [8.673, 8.296, 23.034], [4.567, 3.043, 22.607], [7.034, 1.248, 19.375], [7.23, 1.295, 21.509], [3.42, 1.295, 23.03], [0.681, 6.572, 14.565], [7.645, 4.815, 15.682], [7.232, 4.795, 21.507], [6.988, 10.056, 17.362], [5.717, 6.766, 18.923], [0.353, 10.017, 18.911], [0.564, 10.043, 21.018], [9.158, 6.462, 17.322], [0.565, 6.544, 21.018], [8.674, 4.796, 23.032], [0.15, 6.525, 18.919], [7.228, 8.295, 21.51], [1.982, 4.792, 21.502], [1.636, 1.279, 19.32], [5.633, 2.886, 18.922], [7.88, 9.502, 13.894], [4.526, 1.25, 19.1], [4.564, 10.043, 22.608], [1.688, 8.301, 19.42], [6.562, 7.095, 17.118], [4.478, 8.31, 19.293], [8.127, 4.595, 17.532], [1.981, 1.294, 21.501], [9.818, 6.544, 22.605], [9.548, 10.078, 17.232], [5.862, 4.793, 22.977], [10.666, 4.161, 14.713], [4.565, 6.542, 22.607], [5.816, 3.043, 21.023], [8.266, 8.378, 17.44], [1.682, 4.827, 19.347], [4.292, 9.854, 17.347], [3.42, 8.294, 23.029], [1.473, 6.682, 17.414], [0.612, 1.295, 22.973], [9.603, 4.731, 19.116], [3.246, 8.022, 15.726], [8.421, 0.871, 15.24], [0.231, 3.008, 18.914], [3.092, 10.044, 21.218], [8.341, 10.045, 21.221], [5.86, 8.294, 22.982], [1.907, 4.987, 12.894], [5.052, 6.545, 15.385], [6.785, 2.704, 17.297], [2.964, 1.359, 17.43], [1.425, 3.177, 17.302], [4.111, 3.586, 17.852], [1.011, 8.698, 15.275], [2.144, 1.391, 13.307], [6.155, 8.966, 14.514], [9.64, 1.249, 19.145], [5.346, 3.323, 14.121], [9.605, 2.52, 14.749], [8.885, 8.436, 15.352], [6.551, 2.025, 14.802], [2.807, 0.505, 14.957], [4.465, 10.01, 14.76], [6.198, 8.889, 11.42], [8.834, 6.084, 14.281]]}, "run_times": ["melt and quench of 2 cells with the learned potential PET-MAD, 64 runs (162 atoms): 2,483 to 5,645 s each on 4 vCPUs (AMD EPYC, Intel Xeon).", "r²SCAN relaxation, 117 runs (162 atoms): 129 to 1,489 s each on 16 vCPUs (AMD EPYC, Intel Xeon).", "HSE06 single point, 3 runs (162 atoms): 426 to 849 s each on 16 vCPUs (AMD EPYC, Intel Xeon)."]}